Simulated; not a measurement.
{"formula": "Bi3O2Se3", "space_group": "I4/mmm", "property": "effective masses", "method": {"name": "r²SCAN+rVV10 without spin–orbit coupling or phonons, as the bare bands' conductivity masses, averaged over each edge's carriers at 300 K", "program": "The DFT code and BoltzTraP2 26.3.1"}, "notes": ["A carrier's mass is the harmonic mean over directions.", "The distance to the next band is the least at one k-point, among the states within 0.1 eV of the edge.", "Spin–orbit coupling on its heavy atoms can change the masses markedly.", "Values are capped at 50 mₑ. A heavier mass is only rough, and the interpolation's noise can make it far too light.", "Coordinates of k are in the reciprocal axes of the conventional cell.", "The remaining notes are on the crystal's structure and ground state.", "The ground state's two gaps alone don't show whether spin–orbit coupling has inverted the bands.", "Without spin–orbit coupling, the gap in r²SCAN+rVV10 of a compound of Pb, Bi or Po can be far wider than the real one, as it is in PbTe and Bi₂Te₃.", "With spin–orbit coupling a gap in r²SCAN+rVV10 is usually too narrow, unless the bands are inverted, so it needn't be nearer the real one than the gap without."], "caution": "Some of these results are doubtful; see the notes after them.", "structure": {"cell": {"a": 4.017, "c": 44.73}, "sites": [["Bi", "4e", 0, 0, 0.0579], ["Bi", "4e", 0, 0, 0.2049], ["Bi", "4e", 0, 0, 0.3869], ["O", "8g", 0, 0.5, 0.0856], ["Se", "4e", 0, 0, 0.146], ["Se", "4e", 0, 0, 0.2825], ["Se", "4e", 0, 0, 0.4738]], "relaxed_in": "r²SCAN+rVV10", "starting_structure": "a calculated one, made by putting other elements into a structure from the Materials Project or the Crystallography Open Database and relaxing it with the learned potential PET-OMat"}, "values": {"electron_mass_mₑ": 0.22, "electron_masses_by_direction_mₑ": {"in the ab plane": 0.15, "along c": "over 50"}, "electron_density_of_states_mass_mₑ": 1.0, "effective_density_of_conduction_states_at_300_K_per_cm3": 2.6e+19, "conduction_bottom_at": "near k = (0.46, 0, 1)", "distance_to_the_next_conduction_band_eV": 0.02, "hole_mass_mₑ": 1.1, "hole_masses_by_direction_mₑ": {"in the ab plane": 0.73, "along c": "over 50"}, "hole_density_of_states_mass_mₑ": 2.2, "effective_density_of_valence_states_at_300_K_per_cm3": 8.1e+19, "valence_top_at": "zone-boundary point k = (0.5, 0, 0.5)", "distance_to_the_next_valence_band_eV": 0.15}, "ground_state": {"method": "r²SCAN+rVV10", "program": "dft", "energy_above_hull_meV_per_atom": 39, "magnetic_order": "none"}, "notes_on_the_results": {"notes": ["Electrons, whose edge lies at a point near k = (0.46, 0, 1): 0.15 mₑ in the ab plane and over 210 along c, with a harmonic mean of 0.22. Their density-of-states mass, with all bands and valleys, is 1.04 mₑ. At the edge's own wavevector, the next band lies 0.35 eV higher. Among the states within 0.1 eV of the edge, that vertical distance falls to about 0.02 eV.", "Holes, whose edge lies at the zone-boundary point k = (0.5, 0, 0.5): 0.73 mₑ in the ab plane and 1500 along c, with a harmonic mean of 1.10. Their density-of-states mass, with all bands and valleys, is 2.19 mₑ. At the edge's own wavevector, the next band lies 0.18 eV lower. Among the states within 0.1 eV of the edge, that vertical distance falls to about 0.15 eV.", "Spin–orbit coupling may invert these bands, which would make these masses false."], "on_the_method": {"known_error": "Spin–orbit coupling takes much of this crystal's gap, so these masses can be far off, which our tests don't cover."}}, "run_times": {"this_property": ["r²SCAN+rVV10 single point with band energies, 6 runs (16 atoms, 81 k-points): from 9 s (bands at 28 k-points) to 46 s (bands at 320 k-points) on 16 vCPUs (AMD EPYC), summing to 2.6 min.", "r²SCAN+rVV10 single point with band energies (16 atoms, 81 k-points, bands at 2 k-points): 16 s on 4 vCPUs (AMD EPYC).", "BoltzTraP2, band interpolation and Boltzmann transport (16 atoms, 8 bands, 626 irreducible k-points): 13 s on 4 vCPUs (AMD EPYC).", "Together these used 44 vCPU-minutes."]}}